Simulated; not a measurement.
{"formula": "Tl3LaTb2Te6", "space_group": "C2/m", "property": "relaxed structure and formation energy", "method": {"name": "r²SCAN+rVV10", "program": "our DFT code"}, "notes": ["A learned potential took the relaxation's first steps, and DFT finished it. No distortion of lower symmetry was looked for, except any that an order of spins or orbitals brings, so the crystal may be unstable against one.", "The values with spin–orbit coupling rest on a further run, with no atom moved. All the others leave it out. In our tests on six compounds, our DFT code and VASP differed by 0.01 eV per atom on average in the coupling's effect on the formation energy.", "The hull is built from a list of measured and predicted phases of these elements, in the same method. Most of those were relaxed by a learned potential and then loosely by DFT, which in a few left the potential's cell as it was.", "A label such as Tl1 counts that element's sites, in the structure's order.", "The formation energy is relative to hcp Tl, double hcp La, hcp Tb (taken without spin, though weak 5d moments would lower that metal by about 20 meV per atom in r²SCAN with 4f frozen) and trigonal Te.", "Our list of phases has no other structure of this formula, so none was compared.", "Tb is calculated as trivalent, with its 4f electrons held in the core, so their moment and levels are left out. Its PAW file is pslibrary's, regenerated with an added f projector that was set by agreement with VASP.", "Holding 4f in the core leaves false steps in formation energy from one lanthanide to the next. The energy above the hull mostly cancels these steps. A frozen 4f shell overstates the lanthanides' contraction. In our r²SCAN tests against measured cells, insulators' volumes were typically 2% too large with Pr or Nd and 1 to 2% too small with Dy to Tm, against 0.5% too large with Y, La or Lu.", "Without spin–orbit coupling, a narrow gap in r²SCAN+rVV10 of a compound of Sb, Te, Hg or Tl can be too wide as well as too narrow.", "With spin–orbit coupling a gap in r²SCAN+rVV10 is usually too narrow, so it needn't be nearer the real one than the gap without.", "Its values with spin–orbit coupling are our DFT code's without it, plus the changes that VASP finds in r²SCAN, since our DFT code can't add it with our PAW files that hold 4f electrons in the core."], "structure": {"cell": {"a": 7.778, "b": 13.464, "c": 8.475, "beta": 107.8}, "sites": [["Tl", "2a", 0, 0, 0], ["Tl", "4g", 0, 0.3369, 0], ["La", "2d", 0, 0.5, 0.5], ["Tb", "4h", 0, 0.1672, 0.5], ["Te", "4i", 0.2278, 0, 0.717], ["Te", "8j", 0.2458, 0.3278, 0.7205]], "relaxed_in": "r²SCAN+rVV10", "before_relaxation": {"source": "a calculated one from the Alexandria database", "space_group": "C2/m", "cell": {"a": 7.855, "b": 13.598, "c": 8.579, "beta": 107.78}, "sites": [["Tl", "2a", 0, 0, 0], ["Tl", "4g", 0, 0.336, 0], ["La", "2d", 0, 0.5, 0.5], ["Tb", "4h", 0, 0.167, 0.5], ["Te", "4i", 0.2279, 0, 0.7148], ["Te", "8j", 0.2444, 0.3282, 0.7174]]}}, "values": {"formation_energy_eV_per_atom": -1.266, "energy_above_hull_meV_per_atom": 3, "band_gap_eV": 0.89, "gap_is_direct": false, "least_direct_gap_eV": 1.48, "density_g_per_cm3": 7.21, "volume_Å3_per_atom": 35.21, "magnetic_order_without_4f_moments": "none", "formation_energy_with_spin_orbit_eV_per_atom": -1.229, "band_gap_with_spin_orbit_eV": 0.79, "least_direct_gap_with_spin_orbit_eV": 1.29, "dimensions_of_bonding": 3, "is_polar": false, "nearest_neighbours_Å": {"Tb–Te": 3.1, "La–Te": 3.2, "Tl–Te": 3.39}, "neighbours": {"Tl1": "6 Te (2 at 3.39 and 4 at 3.47 Å) [TlTe₆ octahedron, angles 80 to 100°]", "Tl2": "6 Te (2 at 3.40, 2 at 3.46 and 2 at 3.47 Å) [TlTe₆ octahedron, angles 80 to 101°]", "La": "6 Te (2 at 3.20 and 4 at 3.21 Å) [LaTe₆ octahedron]", "Tb": "6 Te (4 at 3.10 and 2 at 3.11 Å) [TbTe₆ octahedron]", "Te1": "2 Tb at 3.10 Å, 1 La at 3.20 Å and 3 Tl (1 at 3.39 and 2 at 3.46 Å)", "Te2": "2 Tb at 3.10 and 3.11 Å, 1 La at 3.21 Å and 3 Tl (1 at 3.40 and 2 at 3.47 Å)"}, "lowest_mixture_of_other_formulas": [{"formula": "TlTbTe2", "space_group": "R-3m", "share_of_atoms": 0.667, "formation_energy_eV_per_atom": -1.243, "structure_is_from": "the Materials Project"}, {"formula": "TlLaTe2", "space_group": "R-3m", "share_of_atoms": 0.333, "formation_energy_eV_per_atom": -1.321, "structure_is_by_analogy": true}], "energy_above_that_mixture_meV_per_atom": 3}, "notes_on_the_results": {"notes": ["Through its 6 Te, each Tl shares edges with 6 Tl, 2 La and 4 Tb, and corners with 2 La and 4 Tb. Through its 6 Te, La shares edges with 6 Tl and 6 Tb, and corners with 6 Tl. Through its 6 Te, Tb shares edges with 6 Tl, 3 La and 3 Tb, and corners with 6 Tl.", "No moments survive from a start with parallel spins.", "The band gap is indirect, from the zone-boundary point k = (0, 0, 0.5) to the zone-boundary point k = (0.5, 0.5, −0.5). The least direct gap lies at the zone-boundary point k = (0, 0, 0.5). Here k is in the reciprocal axes of the conventional cell.", "In VASP's r²SCAN, the gap with spin–orbit coupling is 0.83 eV, against 0.94 eV without it. Its band edges weren't searched for again with spin–orbit coupling, so its gap with that may be too wide."], "on_the_method": {"known_error": "On compounds with a large volume per atom in our tests, it missed measured formation enthalpies by 0.06 eV per atom and volumes by 1.7% on average. Its competing phases and elements may have used any of our builds. Put on one zero, their energies agreed within 0.13 meV per atom in nine of ten, but about one magnetic run in fifty ended in another state."}}, "run_times": {"relaxation_and_ground_state": ["The learned potential PET-OMat, first guess at the structure, which DFT may not use (12 atoms): 11 s on 4 vCPUs (AMD EPYC).", "Our DFT code, r²SCAN+rVV10 single point (12 atoms, 3×3×3 k-mesh, spin-polarised): 39 s on 4 vCPUs (Intel Xeon).", "Our DFT code, r²SCAN+rVV10 relaxation, 2 runs (12 atoms): 11 s (3×3×3 k-mesh, 6 steps) and 13 s (100 k-points, 2 steps) on 16 vCPUs (Intel Xeon).", "Our DFT code, r²SCAN+rVV10 single point with band energies, 2 runs (12 atoms, 63 k-points): 11 s (bands at 12 k-points) and 29 s (bands at 85 k-points) on 16 vCPUs (Intel Xeon)."]}}